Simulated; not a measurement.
{"formula": "Cs2AgInCl6", "space_group": "Fm-3m", "property": "relaxed structure and ground state", "method": {"name": "BLYP", "program": "dft", "in_general": "The crystal is relaxed with density functional theory in a plane-wave PAW code, using BLYP, a GGA functional, with spin. DFT starts from a learned potential's guess (PET-MAD or PET-OMat) where that lies near the starting structure, and from the starting structure too where the guess goes far. A few collinear magnetic orders are tried wherever a moment survives, and the relaxation keeps the starting symmetry unless such an order lowers it. All this is at 0 K, for perfectly ordered crystals, without zero-point energy, spin–orbit coupling, a Hubbard U or long-range dispersion forces."}, "structure": {"cell": {"a": 10.907}, "sites": [["Cs", "8c", 0.25, 0.25, 0.25], ["Ag", "4a", 0, 0, 0], ["In", "4b", 0.5, 0.5, 0.5], ["Cl", "24e", 0.2606, 0, 0]], "relaxed_in": "BLYP", "starting_structure": "a measured one from the Crystallography Open Database", "before_relaxation": {"space_group": "Fm-3m", "cell": {"a": 10.469}, "sites": [["Cs", "8c", 0.25, 0.25, 0.25], ["Ag", "4a", 0, 0, 0], ["In", "4b", 0.5, 0.5, 0.5], ["Cl", "24e", 0.2602, 0, 0]]}}, "values": {"volume_Å3_per_atom": 32.44, "density_g_per_cm3": 3.59, "formation_energy_eV_per_atom": -1.435, "band_gap_eV": 1.0, "least_direct_gap_eV": 1.0, "magnetic_order": "none"}, "measured": ["Measured at 213 K: a = 10.469 Å (Tran et al., Materials Horizons, 2017; COD 1546186). The relaxed volume is 13.1% larger. In the measured cell, the relaxed fractional coordinates put every atom within 0.01 Å of its measured place."], "notes_on_the_results": {"notes": ["Relaxed Cs₂AgInCl₆: space group Fm-3m, 10 atoms in the primitive cell, 32.44 Å³ per atom, 3.59 g/cm³", "Neighbours: Cs has 12 Cl at 3.86 Å [CsCl₁₂ cuboctahedron]. Ag has 6 Cl at 2.84 Å [AgCl₆ octahedron]. In has 6 Cl at 2.61 Å [InCl₆ octahedron]. Cl has 1 In at 2.61 Å, 1 Ag at 2.84 Å (In–Cl–Ag 180°) and 4 Cs at 3.86 Å.", "Formation energy: −1.435 eV per atom, from bcc Cs (space group Im-3m), fcc Ag (space group Fm-3m), tetragonal In (space group I4/mmm) and Cl₂ molecules.", "Magnetism: no moments survive from a start with parallel spins.", "Band gap (BLYP): 1.00 eV, direct, at Γ."]}, "run_times": {"this_calculation": ["BLYP single point, 2 runs (10 atoms): 5 s (5×5×5 k-mesh) and 7 s (3×3×3 k-mesh, spin-polarised) on 4 vCPUs (Intel Xeon).", "BLYP relaxation (10 atoms, 3×3×3 k-mesh, 5 steps): 7 s on 4 vCPUs (Intel Xeon).", "BLYP single point with band energies, 2 runs (10 atoms, 3×3×3 k-mesh): 5 s (bands at 2 k-points) and 6 s (bands at 20 k-points) on 4 vCPUs (Intel Xeon).", "Together these used 2.0 vCPU-minutes."]}}